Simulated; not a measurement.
{"formula": "SrCaFeSnO6", "space_group": "F-43m", "property": "magnetic ground state among collinear orders", "method": {"name": "r²SCAN+U (U = 2.5 eV on Fe)", "program": "dft", "known_error": "On oxides and halides with a U in our tests, it told rightly whether a magnet has a net moment or is an antiferromagnet in 158 of 184, missed measured ordered moments by 0.3 μB on average, and gave an order to 10 of 11 that really have none. Its competing phases and elements may have used any of our builds. Put on one zero, their energies agreed within 0.13 meV per atom in nine of ten, but about one magnetic run in fifty ended in another state."}, "notes": ["The moments are spins alone, and a site's is that within a sphere whose radius is about 0.4 of its atom's shortest bond.", "The values with spin–orbit coupling rest on a further run, with no atom moved and the spins started along c. All the others leave it out.", "The polarisation is averaged over about 0.1 eV."], "caution": "Some of these results are doubtful; see the notes after them.", "values": {"magnetic_order": "ferromagnetic", "kind_of_order_is_decided_in_this_method": true, "net_moment_μB_per_formula_unit": 4.0, "magnetisation_T": 0.38, "site_moments_μB": {"Fe": 3.54}, "spin_polarisation_at_fermi_level_percent": 100, "whole_band_gap_of_the_insulating_spin_eV": 2.24, "with_spin_orbit": {"sizes_of_spin_moments_μB": {"Fe": 3.53}, "net_spin_moment_μB_per_formula_unit": 4.0}, "without_it_on_the_same_k_points": {"sizes_of_spin_moments_μB": {"Fe": 3.54}, "net_spin_moment_μB_per_formula_unit": 4.0}, "list_of_orders": [{"order": "parallel spins", "energy_meV_per_magnetic_atom": 0}, {"order": "spins opposed in 1/4 of the Fe–Fe pairs at 5.56 Å", "energy_meV_per_magnetic_atom": 29}, {"order": "spins opposed in half of the Fe–Fe pairs at 5.56 Å", "energy_meV_per_magnetic_atom": 63}, {"order": "spins opposed in 2/3 of the Fe–Fe pairs at 5.56 Å", "energy_meV_per_magnetic_atom": 145}]}, "structure": {"cell": {"a": 7.869}, "sites": [["Sr", "4a", 0, 0, 0], ["Ca", "4b", 0.5, 0.5, 0.5], ["Fe", "4c", 0.25, 0.25, 0.25], ["Sn", "4d", 0.75, 0.75, 0.75], ["O", "24g", 0.0063, 0.25, 0.25]], "relaxed_in": "r²SCAN+U (U = 2.5 eV on Fe)", "starting_structure": "a calculated one from the Alexandria database"}, "ground_state": {"method": "r²SCAN+U", "program": "dft", "energy_above_hull_meV_per_atom": 118}, "notes_on_the_results": {"notes": ["By their coarse meshes of k-points, the list's energies can be several meV off.", "This is the lowest state found from five collinear starts. The list's distances and energies, per Fe, are from rougher runs with fewer k-points, on the structure relaxed from parallel spins. With the two compared states relaxed and with the full k-points, the best other state of short period (spins opposed in half of the pairs at 5.56 Å) lies 37 meV per Fe higher. An order that turns over less often, as with two layers up and two down, or unevenly, as with one spin in four, lies closer to parallel spins, at +15.0 meV per Fe with the full k-points, but isn't counted as the best other state. The list leaves out the state without moments, which lies at +2562.", "The best other state, which lay at +63 meV per Fe in the rougher runs, has relaxed into a structure that differs from the ground state's by a strain of up to 1.4% and shifts of up to 0.22 Å. A start with parallel spins that is relaxed from there reaches no clearly lower form.", "The Fe ions lie on a symmetry axis and, by a rough count from the net moment, may have their d level partly filled, and no run started from a Jahn–Teller distortion that alternates from ion to ion. So r²SCAN+U could have missed a gap that needs such a distortion, or an order of the orbitals or charges.", "The electrons with a U may settle in several states, and this is the lowest that a search found in this cell.", "It is a half-metal, with its gap in the minority spin.", "The crystal comes out as a metal with its U, which suits insulators: a U favours moments, and an order of charges or orbitals that would open a gap can be missed."]}}